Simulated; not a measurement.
{"formula": "AgCuCdSiTe4", "space_group": "I-4", "property": "point defect", "of": {"defect": "Sr on Ag's site"}, "method": {"name": "r²SCAN+rVV10 supercell at one k-point, searched from several starting structures in PBEsol, corrected for its size, and set against HSE06's band edges", "program": "VASP 6.6.1, with our DFT code for the band edges and the permittivity, and pydefect 0.10.1 for the correction", "known_error": "Twenty donors' levels were 0.15 eV from measured ones on average, but the seven deeper than 0.1 eV were 0.4 off and the worst 1.4; formation energies were 0.5 eV off for Schottky and Frenkel pairs, nearly all in halides, and a like calculation of neutral oxygen vacancies was 0.8 eV off."}, "notes": ["Charges from +1 to −1 were calculated, in a supercell of 48 atoms whose images lie 11.5 Å apart. There, at one mean-value k-point, away from Γ, VASP relaxed nine defect structures with PBEsol, and then, with r²SCAN+rVV10, the best at each charge that the defect held. A relaxation stops, often at its first step in the second functional, once it is predicted to gain under 4 meV more in the first or 8 meV in the second, and that gain is counted. One that runs out of steps may have up to 50 meV left. The size correction (after Kumagai and Oba) uses a static permittivity of 11.9 to 12.7 by axis.", "Only the nearest neighbours are listed, so longer bonds may be left out.", "The remaining notes are on the crystal's structure and ground state.", "r²SCAN+rVV10 puts Cu's and Ag's filled d levels too high, so such a compound's gap is typically 0.6 to 1.1 eV too narrow, and can close.", "With spin–orbit coupling a gap in r²SCAN+rVV10 is usually too narrow, so it needn't be nearer the real one than the gap without."], "caution": "Some of these results are doubtful; see the notes after them.", "structure": {"cell": {"a": 6.231, "c": 12.021}, "sites": [["Ag", "2a", 0, 0, 0], ["Cu", "2b", 0, 0, 0.5], ["Cd", "2c", 0, 0.5, 0.25], ["Si", "2d", 0, 0.5, 0.75], ["Te", "8g", 0.2151, 0.2581, 0.6214]], "relaxed_in": "r²SCAN+rVV10", "starting_structure": "a calculated one from the Open Quantum Materials Database"}, "values": {"host_band_gap_eV": 1.16, "stable_charges": [1, 0], "transition_levels": [{"charges": "+1/0", "above_valence_band_eV": 1.15, "below_conduction_band_eV": 0.01, "kind": "shallow donor"}], "formation_energy_with_fermi_level_at_valence_band_top_eV": {"+1": 1.46, "0": 2.61}, "formation_energy_with_fermi_level_in_mid_gap_eV": 2.04, "growth_for_these_energies": {"favours_the_defect": "most", "chemical_potentials_from_elements_at_0_K_eV": {"Sr": -4.07, "Ag": -0.12}, "in_equilibrium_with": ["the phases into which the crystal would decompose, in its place", "solid CdTe from the Materials Project", "solid Si₂Te₃ from our own calculations", "solid Ag₈SiTe₆ from Alexandria", "solid Cu₃SiTe₄ from Alexandria", "solid SrTe from the Materials Project"]}}, "ground_state": {"method": "r²SCAN+rVV10", "program": "our DFT code", "energy_above_hull_meV_per_atom": 12, "magnetic_order": "none"}, "notes_on_the_results": {"notes": ["Aligned by the mean electrostatic potential, HSE06's valence-band top lies 0.37 eV below r²SCAN+rVV10's, and its conduction-band bottom 0.15 eV above r²SCAN+rVV10's, whose gap is 0.64 eV with the supercell's settings. These values leave out spin–orbit coupling, which narrows the ground state's gap by 0.18 eV. Unless it is said below, a deep level stays put while those edges move, so its depth changes by that edge's shift.", "The level (+1/0) is shallow: no deeper state of its electron was found by a search that began in PBEsol, and a hydrogen-like model with a calculated band mass of 0.12 free-electron masses binds it by roughly 0.01 eV.", "At a charge of +1, it has 4 Te at 3.05 to 3.59 Å, 1 Cu at 3.34 Å, 1 Si at 3.51 Å and 1 Cd at 3.58 Å, where Ag had 4 Te at 2.75 Å, and lies 1.3 Å off the site.", "These energies put the crystal 12 meV per atom above its competing phases of other formulas, which is within the functional's error, so it is taken as level with them, which narrows the chemical potentials' range or fixes them.", "At a charge of −1 the extra electrons spread widely from each of the search's usual starting structures that settled in PBEsol, whose conduction band lies too low. So four distorted starting structures were relaxed again at a k-point where that band lies 0.24 eV higher. The lowest structure that kept those electrons localised gave no such state back at the usual k-point, with its atoms held. A DX centre isn't ruled out.", "With the Fermi level at the valence-band top, the formation energy is 4.65 eV at a charge of −1. By these runs that charge is never stable, and in a larger cell the defect may not keep it."]}, "run_times": {"this_property": ["Our DFT code, r²SCAN single point, 2 runs (8 atoms): 13 s (36 k-points) and 16 s (200 k-points) on 4 vCPUs.", "Our DFT code, r²SCAN single point with band energies, 3 runs (8 atoms): from 21 s (5×5×5 k-mesh, bands at 3 k-points) to 62 s (5×5×5 k-mesh, bands at 87 k-points) on 4 vCPUs (Intel Xeon), summing to 1.8 min.", "Our DFT code, HSE06 single point with band energies (8 atoms, 75 k-points, bands at 1 k-point): 65 s on 16 vCPUs (AMD EPYC).", "Our DFT code, HSE06 single point (8 atoms, 75 k-points): 52 s on 16 vCPUs (AMD EPYC).", "Our DFT code, r²SCAN DFPT Γ-point phonons, permittivity and Born charges with their ground state (8 atoms, 200 k-points, further k-points of its own for the field's response): 1.9 min on 16 vCPUs (AMD EPYC).", "pydefect, finite-size charge corrections, 11 runs: 2 to 3 s each on 4 vCPUs (AMD EPYC), summing to 27 s.", "Its runs, timed or not, include those on the perfect crystal, and any on an element, but not those behind its hull of competing phases."]}}